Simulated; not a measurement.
{"formula": "Ag2Ga2Se3S", "space_group": "C2", "property": "Seebeck coefficient against doping and temperature", "of": {"carriers": "holes"}, "method": {"name": "Boltzmann equation at a constant relaxation time, on r²SCAN's bands with spin–orbit coupling", "program": "The DFT code and BoltzTraP2 26.3.1"}, "notes": ["BoltzTraP2 interpolated the bands from 479 k-points that symmetry leaves distinct, and misses further points near the edges by about 1 meV.", "Each mass is that of one parabolic band with as many holes and the same conductivity or Seebeck coefficient.", "The values without an axis are for grains of all orientations side by side. In so low a symmetry the axes are the conductivity's principal ones, which are found anew at each doping and temperature.", "While one sign of carrier conducts, the coefficient depends on how the relaxation time changes with energy, and not on its length. The second set of values has scattering in proportion to the density of states, which in doped crystals missed measurements by more, nearly always falling short, and sometimes had the wrong sign.", "Doping only moves the Fermi level in the static crystal's bands, which is crude at 10²¹ per cm³. Phonon drag and polarons are left out, and whether the crystal can be so doped or so heated isn't calculated.", "The remaining notes are on the crystal's structure and ground state.", "r²SCAN puts Cu's and Ag's filled d levels too high, so such a compound's gap is typically 0.6 to 1.1 eV too narrow, and can close."], "caution": "Some of these results are doubtful; see the notes after them.", "values": {"net_doping_per_cm3": [1e+18, 1e+19, 1e+20, 1e+21], "seebeck_coefficient_microvolt_per_K": {"300 K": [469, 281, 144, 78], "600 K": [640, 444, 265, 128], "900 K": [686, 528, 335, 164]}, "seebeck_coefficient_with_scattering_by_density_of_states_microvolt_per_K": {"300 K": [367, 178, 40, -1], "600 K": [502, 306, 127, 21], "900 K": [-46, 382, 204, 58]}, "seebeck_coefficient_by_axis_microvolt_per_K": {"best conducting": {"300 K": [446, 258, 125, 66], "600 K": [610, 414, 237, 118], "900 K": [670, 505, 314, 158]}, "second": {"300 K": [500, 309, 162, 81], "600 K": [661, 465, 280, 131], "900 K": [698, 538, 344, 167]}, "third": {"300 K": [495, 305, 162, 90], "600 K": [670, 474, 291, 137], "900 K": [694, 547, 352, 166]}}, "conductivity_over_relaxation_time_1e18_per_ohm_m_s": {"300 K": [0.043, 0.41, 3.3, 22], "600 K": [0.028, 0.27, 2.5, 18], "900 K": [0.02, 0.2, 1.9, 15]}, "conductivity_over_relaxation_time_by_axis_1e18_per_ohm_m_s": {"best conducting": {"300 K": [0.072, 0.68, 4.8, 24], "600 K": [0.037, 0.36, 3.2, 20], "900 K": [0.024, 0.23, 2.2, 16]}, "second": {"300 K": [0.032, 0.32, 3.0, 23], "600 K": [0.026, 0.25, 2.4, 19], "900 K": [0.02, 0.2, 1.9, 16]}, "third": {"300 K": [0.025, 0.24, 2.2, 18], "600 K": [0.02, 0.2, 1.9, 16], "900 K": [0.017, 0.16, 1.6, 13]}}, "undoped_seebeck_coefficient_microvolt_per_K": {"600 K": -659, "900 K": -466}, "undoped_seebeck_coefficient_with_scattering_by_density_of_states_microvolt_per_K": {"600 K": -868, "900 K": -563}, "undoped_seebeck_coefficient_by_axis_microvolt_per_K": {"best conducting": {"600 K": -633, "900 K": -485}, "second": {"600 K": -681, "900 K": -452}, "third": {"600 K": -666, "900 K": -460}}, "undoped_conductivity_over_relaxation_time_1e18_per_ohm_m_s": {"600 K": 0.00016, "900 K": 0.01}, "undoped_conductivity_over_relaxation_time_by_axis_1e18_per_ohm_m_s": {"best conducting": {"600 K": 0.00018, "900 K": 0.011}, "second": {"600 K": 0.00016, "900 K": 0.01}, "third": {"600 K": 0.00016, "900 K": 0.0099}}, "undoped_carriers_of_each_sign_per_cm3": {"600 K": 750000000000000.0, "900 K": 5.4e+16}, "fermi_level_below_the_valence_band_top_eV": {"300 K": [-0.07, -0.01, 0.07, 0.21], "600 K": [-0.23, -0.11, 0.01, 0.18], "900 K": [-0.43, -0.26, -0.07, 0.13]}, "conductivity_mass_in_electron_masses": {"300 K": [0.66, 0.68, 0.85, 1.3], "600 K": [1.0, 1.0, 1.1, 1.5], "900 K": [1.4, 1.4, 1.5, 1.8]}, "seebeck_mass_in_electron_masses": {"300 K": [0.83, 0.87, 1.2, 2.7], "600 K": [1.6, 1.6, 1.8, 2.5], "900 K": [2.0, 2.0, 2.1, 2.3]}, "highest_power_factor_over_relaxation_time_1e10_W_per_m_K2_s": {"300 K": 13, "600 K": 30, "900 K": 41}, "doping_at_that_power_factor_per_cm3": {"300 K": 1e+21, "600 K": 9e+20, "900 K": 1e+21}, "seebeck_coefficient_at_that_power_factor_microvolt_per_K": {"300 K": 78, "600 K": 136, "900 K": 166}, "with_a_coefficient_of_at_least_100_microvolt_per_K": {"highest_power_factor_over_relaxation_time_1e10_W_per_m_K2_s": {"300 K": 11}, "doping_at_that_power_factor_per_cm3": {"300 K": 4e+20}, "seebeck_coefficient_at_that_power_factor_microvolt_per_K": {"300 K": 101}}, "gap_of_these_bands_eV": 1.04}, "structure": {"cell": {"a": 12.29, "b": 6.011, "c": 5.883, "beta": 118.43}, "sites": [["Ag", "4c", 0.1139, 0, 0.8276], ["Ga", "4c", 0.1246, 0.4961, 0.3764], ["Se", "2a", 0, 0.7206, 0], ["Se", "4c", 0.2429, 0.2359, 0.2699], ["S", "2b", 0, 0.3002, 0.5]], "relaxed_in": "r²SCAN", "starting_structure": "a calculated one from the Materials Project"}, "ground_state": {"method": "r²SCAN", "program": "dft", "energy_above_hull_meV_per_atom": 2, "magnetic_order": "none"}, "notes_on_the_results": {"notes": ["The undoped crystal's own electrons and holes change the coefficient by 10 μV/K or more up to 10¹⁸ per cm³ at 900 K, and the second set's often at heavier doping and lower temperature too. Those values hang on the gap, and on giving electrons and holes the same relaxation time. r²SCAN usually makes a gap too narrow. HSE06 gives these bands a gap of 1.61 eV.", "The bands have a gap of 1.04 eV, against a gap of 1.07 eV without spin–orbit coupling.", "Within 0.3 eV of their top, the valence bands have maxima at Γ (one valley) and at Γ (one valley, 0.23 eV lower).", "The undoped values hang on the gap, and the coefficient above all on the assumption that electrons and holes have the same relaxation time. At 600 and 900 K they hold only for a perfect crystal, since a real one's defects can outnumber so few carriers. At 600 K the coefficient can be tens of μV/K off, since the sums count no state over 18 kT from the Fermi level. At 300 K the gap is too wide for the sums to give them.", "The highest power factor is sought among the dopings of 10¹⁷ to 10²¹ per cm³ that give the coefficient the carriers' own sign, and leave the Fermi level within 0.5 eV of the gap. At 300 K it is still rising at one of those limits. At 300 K its coefficient is under 100 μV/K in size, so the carriers' own conduction of heat would leave a poor thermoelectric."], "on_the_method": {"known_error": "In our only tests with gaps over 1 eV in r²SCAN, on three oxides and TiCoSb, whose gaps reach 2.2 eV, it fell short of all 14 measured coefficients, typically by a third."}}, "run_times": {"this_property": ["r²SCAN+SOC single point with band energies, 4 runs (8 atoms, 60 k-points): from 20 s (bands at 40 k-points) to 78 s (bands at 218 k-points) on 16 vCPUs (AMD EPYC), summing to 3.2 min.", "BoltzTraP2, band interpolation and Boltzmann transport (8 atoms, 10 bands, 479 irreducible k-points): 23 s on 4 vCPUs (AMD EPYC).", "BoltzTraP2, band interpolation and search for valleys (8 atoms, 10 bands, 479 irreducible k-points): 22 s on 4 vCPUs (AMD EPYC).", "Together these used 55 vCPU-minutes."]}}